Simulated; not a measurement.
{"formula": "La6ZnSb15", "space_group": "Imm2", "property": "plasma frequency and Fermi velocity", "method": {"name": "r²SCAN+rVV10", "program": "The DFT code and BoltzTraP2 26.3.1", "known_error": "In our tests on 28 metals, its plasma frequencies missed the measured ones by 13% in the median and were mostly too high, most of all in the magnets Fe and FeSn, at 1.7 and 2.6 times the measured."}, "notes": ["BoltzTraP2 interpolated the bands from 3332 irreducible k-points. The sums over the Fermi surface are at 300 K, without spin–orbit coupling. The plasma frequency is Drude's, unscreened. All electrons are taken to have one mean free path λ, which isn't calculated. Correlations that make electrons heavier are left out."], "values": {"plasma_frequency_eV": 3.02, "rms_fermi_velocity_1e5_m_per_s": 5.93, "resistivity_times_mean_free_path_1e-16_ohm_m2": 36.2, "lowest_plasma_frequency_eV": 1.52, "highest_plasma_frequency_eV": 3.63, "resistivity_times_mean_free_path_along_best_axis_1e-16_ohm_m2": 26.0, "resistivity_times_mean_free_path_along_worst_axis_1e-16_ohm_m2": 93.3}, "structure": {"cell": {"a": 4.317, "b": 19.57, "c": 15.58}, "sites": [["La", "4d", 0, 0.1327, 0], ["La", "4d", 0, 0.137, 0.2736], ["La", "4d", 0, 0.3261, 0.1325], ["Zn", "2a", 0, 0, 0.8784], ["Sb", "2a", 0, 0, 0.1468], ["Sb", "2b", 0, 0.5, 0.0232], ["Sb", "2b", 0, 0.5, 0.2066], ["Sb", "2b", 0, 0.5, 0.4838], ["Sb", "2b", 0, 0.5, 0.7798], ["Sb", "4d", 0, 0.1075, 0.7749], ["Sb", "4d", 0, 0.108, 0.4849], ["Sb", "4d", 0, 0.296, 0.9205], ["Sb", "4d", 0, 0.2993, 0.6353], ["Sb", "4d", 0, 0.3015, 0.3492]], "relaxed_in": "r²SCAN+rVV10", "starting_structure": "a calculated one from the Alexandria database"}, "ground_state": {"method": "r²SCAN+rVV10", "program": "dft", "energy_above_hull_meV_per_atom": 0, "magnetic_order": "none"}, "notes_on_the_results": {"notes": ["The plasma frequency is 3.63 eV along a, 3.44 along b and 1.52 along c, with a root mean square of 3.02. On their own k-mesh, these sums have 0.30 states per eV and atom at the Fermi level.", "The resistivity times λ is 26.0 × 10⁻¹⁶ Ω m² along a, 29.7 along b and 93.3 along c, with a harmonic mean of 36.2."]}, "run_times": {"this_property": ["r²SCAN+rVV10 single point with band energies, 13 runs (22 atoms, 81 k-points): from 41 s (bands at 31 k-points) to 15 min (bands at 1,110 k-points) on 16 vCPUs, summing to 79 min.", "BoltzTraP2, band interpolation and Boltzmann transport, 5 runs (22 atoms, 6 bands): from 3 s (31 irreducible k-points) to 8 s (1,101 irreducible k-points) on 4 vCPUs (AMD EPYC), summing to 22 s.", "BoltzTraP2, band interpolation and Boltzmann transport (22 atoms, 6 bands, 3,332 irreducible k-points): 42 s on 32 vCPUs (AMD EPYC).", "Together these used 22 vCPU-hours."]}}